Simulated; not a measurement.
{"formula": "LaCoRhGe2", "space_group": "I-4m2", "property": "relaxed structure and formation energy", "method": {"name": "r²SCAN", "program": "dft", "known_error": "On magnetic metals in our tests, it missed measured formation enthalpies by 0.08 eV per atom and volumes by 2% on average. Its competing phases and elements may have used any of our builds. Put on one zero, their energies agreed within 0.13 meV per atom in nine of ten, but about one magnetic run in fifty ended in another state."}, "notes": ["A learned potential took the relaxation's first steps, and DFT finished it. No distortion of lower symmetry was looked for, except any that an order of spins or orbitals brings, so the crystal may be unstable against one.", "The hull is built from a list of measured and predicted phases of these elements, in the same method. Most of those were relaxed by a learned potential and then loosely by DFT, which in a few left the potential's cell as it was.", "In our tests the cohesive energies of 22 transition metals missed by 0.4 eV per atom on average, and a compound carries its elements' errors in proportion.", "The states at the Fermi level are averaged over about 0.1 eV.", "The formation energy is relative to double hcp La, ferromagnetic fcc Co (lower in r²SCAN than its usual form), fcc Rh and diamond Ge.", "Our list of phases has no other structure of this formula, so none was compared.", "r²SCAN puts the magnetic metals Cr, Fe and Co too low in energy beside many of their compounds, so one that has been made can seem unstable, most of all where that element is among its competing phases. In our tests, the formation energies of CoSb, Co₂P, Zr₂Co, HfCo₂, FeGe, FeSi and Cr₃Si lay about 0.1 to 0.2 eV per atom above measured ones, but those of Pt's alloys with Cr or Fe (CrPt₃, FePt, FePt₃ and Fe₃Pt) lay about as far below.", "r²SCAN can give a metal moments that are too large, or that the real one lacks, and can choose the wrong order."], "values": {"formation_energy_eV_per_atom": -0.738, "energy_above_hull_meV_per_atom": 13, "cohesive_energy_eV_per_atom": 5.11, "band_gap_eV": 0.0, "states_at_fermi_level_per_eV_per_atom": 0.57, "unenhanced_sommerfeld_coefficient_mJ_per_K2_per_mol_of_atoms": 1.34, "density_g_per_cm3": 8.13, "volume_Å3_per_atom": 18.21, "magnetic_order": "antiferromagnetic", "kind_of_order_is_decided_in_this_method": true, "net_moment_μB_per_formula_unit": 0.0, "dimensions_of_bonding": 3, "is_polar": false, "nearest_neighbours_Å": {"Co–Ge": 2.42, "Rh–Ge": 2.42, "La–Ge": 3.28}, "neighbours": {"La": "8 Ge at 3.28 Å, 4 Co at 3.31 Å and 4 Rh at 3.31 Å [2 more Ge at 3.74 Å]", "Co": "4 Ge at 2.42 Å, 4 Rh at 2.99 Å and 4 La at 3.31 Å", "Rh": "4 Ge at 2.42 Å, 4 Co at 2.99 Å and 4 La at 3.31 Å", "Ge": "2 Co at 2.42 Å, 2 Rh at 2.42 Å, 1 Ge at 2.73 Å and 4 La at 3.28 Å [1 more La at 3.74 Å]"}, "lowest_mixture_of_other_formulas": [{"formula": "LaCo2Ge2", "space_group": "I4/mmm", "share_of_atoms": 0.5, "formation_energy_eV_per_atom": -0.537, "structure_is_from": "the Materials Project"}, {"formula": "LaRh2Ge2", "space_group": "I4/mmm", "share_of_atoms": 0.5, "formation_energy_eV_per_atom": -0.967, "structure_is_from": "the Materials Project"}], "energy_above_that_mixture_meV_per_atom": 13}, "structure": {"cell": {"a": 4.222, "c": 10.215}, "sites": [["La", "2a", 0, 0, 0], ["Co", "2c", 0, 0.5, 0.25], ["Rh", "2d", 0, 0.5, 0.75], ["Ge", "4e", 0, 0, 0.3661]], "relaxed_in": "r²SCAN", "before_relaxation": {"source": "a calculated one from the Alexandria database", "space_group": "I-4m2", "cell": {"a": 4.133, "c": 10.63}, "sites": [["La", "2a", 0, 0, 0], ["Co", "2c", 0, 0.5, 0.25], ["Rh", "2d", 0, 0.5, 0.75], ["Ge", "4e", 0, 0, 0.3704]]}}, "run_times": {"relaxation_and_ground_state": ["The learned potential PET-OMat, first guess at the structure, which DFT may not use (5 atoms): 14 s on 4 vCPUs (AMD EPYC).", "r²SCAN single point, 10 runs: from 9 s (5 atoms, 400 k-points, light settings) to 34 s (5 atoms, 972 k-points, spin-polarised) on 4 vCPUs (AMD EPYC), summing to 3.3 min.", "r²SCAN single point, 2 runs (10 atoms, spin-polarised): 19 s (256 k-points, light settings) and 19 s (576 k-points) on 16 vCPUs (AMD EPYC).", "r²SCAN relaxation, 2 runs (spin-polarised): 19 s (5 atoms, 512 k-points, 6 steps) and 31 s (10 atoms, 576 k-points, 4 steps) on 16 vCPUs (AMD EPYC).", "r²SCAN single point with band energies (10 atoms, 576 k-points, bands at 250 k-points, spin-polarised): 54 s on 16 vCPUs (AMD EPYC).", "Together these used 52 vCPU-minutes."]}}